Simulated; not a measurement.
{"formula": "ScNi2P2", "space_group": "I4/mmm", "property": "Bader charges", "method": {"name": "r²SCAN, with Bader's analysis of the density", "program": "our DFT code", "known_error": "In our tests on over 100 crystals, our DFT code's and VASP's mean charges of an element differed by 0.01 e in the median, and by about 0.3 e at most, in perchlorates, where our DFT code's match a calculation with all the electrons."}, "notes": ["A Bader charge is not an oxidation state: in a salt it's usually smaller, and in an alloy it also counts how the atoms share the space.", "Our own script averages the atoms' charges, and gives any maximum of the density on a bond between two like atoms of a non-metal or metalloid to those atoms.", "Electrons between the atoms, as in an electride, count as an atom's unless the density has a maximum there."], "values": {"mean_charges_e": {"Sc": 1.62, "Ni": -0.05, "P": -0.76}, "mean_basin_volumes_Å3": {"Sc": 10.5, "Ni": 11.2, "P": 15.8}}, "structure": {"cell": {"a": 3.738, "c": 9.235}, "sites": [["Sc", "2a", 0, 0, 0], ["Ni", "4d", 0, 0.5, 0.25], ["P", "4e", 0, 0, 0.3807]], "relaxed_in": "r²SCAN", "starting_structure": "a calculated one from the Open Quantum Materials Database"}, "ground_state": {"method": "r²SCAN", "program": "our DFT code", "energy_above_hull_meV_per_atom": 6, "magnetic_order": "none"}, "run_times": {"this_property": ["Our DFT code, r²SCAN single point with Bader charges (5 atoms, 1,600 k-points): 17 s on 4 vCPUs (AMD EPYC)."]}}